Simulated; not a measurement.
{"formula": "GdOsB2", "space_group": "Pnma", "property": "magnetic moments under pressure", "method": {"name": "r²SCAN, from cells of slightly less and more volume with the shape and atoms relaxed, at 0 K", "program": "dft", "known_error": "In our tests of r²SCAN on three strongly magnetic metals, the net moment's fall with pressure was within 12% of the measured one in two of them, but three times too small in YFe₂, and in 29 crystals whose d ln m/d ln V was 1 or more, another meta-GGA found no magnetic order in half, and typically differed by a factor of two in the rest."}, "notes": ["The values leave out spin–orbit coupling.", "The remaining notes are on the crystal's structure and ground state.", "r²SCAN can choose the wrong magnetic order in a metal."], "structure": {"cell": {"a": 5.911, "b": 5.335, "c": 6.408}, "sites": [["Gd", "4c", 0.0091, 0.25, 0.1629], ["Os", "4c", 0.1785, 0.25, 0.6827], ["B", "8d", 0.1336, 0.583, 0.4591]], "relaxed_in": "r²SCAN", "starting_structure": "a calculated one from the Materials Project"}, "values": {"log_moment_slope_with_log_volume": 0.05, "hydrostatic_bulk_modulus_GPa": 209}, "ground_state": {"method": "r²SCAN", "program": "dft", "energy_above_hull_meV_per_atom": 0, "magnetic_order": "ferromagnetic"}, "notes_on_the_results": {"notes": ["With 2% less and more volume (steps of 0.02 in ln V), and the shape and atoms relaxed, in the same magnetic order, the pressure changes by +4.35 and −3.99 GPa, which is a bulk modulus of 209 GPa. Each 1% of volume changes a by 0.39%, b by 0.31% and c by 0.30%.", "The integral of the spin density's size, which is 1.86 μB per atom, changes by −0.10% when squeezed and by +0.10% when stretched, so d ln m/d ln V is 0.05. The net moment changes by −0.002 and +0.002 μB per formula unit."]}, "run_times": {"this_property": ["r²SCAN relaxation in a fixed cell, 6 runs (16 atoms, 448 k-points, spin-polarised): from 23 s (2 steps) to 57 s (4 steps) on 16 vCPUs (AMD EPYC), summing to 4.3 min."]}}